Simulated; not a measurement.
{"formula": "CeCr4Al8", "space_group": "I4/mmm", "property": "electric field gradients and quadrupole couplings", "method": {"name": "r²SCAN", "program": "dft", "known_error": "In our tests on 74 crystals, none a known magnet or with a U, 83 quadrupole couplings lay typically 10% from the measured ones, but small ones can be far off, and in four salts with nearly degenerate d orbitals Fe's Mössbauer splittings were mostly 1.6 to 3 times too large."}, "notes": ["The gradients are for atoms at rest. Vzz is the tensor's principal value of largest size. A coupling is the size of eQVzz/h, for the isotope's tabulated quadrupole moment Q (Stone, IAEA, INDC(NDS)-0833, 2021). A site's number counts its element's sites in the structure's order.", "Spin–orbit coupling is left out, which can move the gradients at and beside Ce. In our tests it moved some heavy elements' by next to nothing, and Bi's in Bi₂Se₃ by over half.", "The gradients are those of the magnetic state, whose order, uneven filling of the orbitals or slight distortion can give a site a gradient or an asymmetry that the structure's symmetry forbids. Where it makes a site's atoms differ, the largest is given. An NQR line leaves out the hyperfine field of that order, which would split it.", "The remaining notes are on the crystal's structure and ground state.", "r²SCAN leaves the 4f electron of trivalent Ce at the Fermi level, which can make an insulator a metal. A partly filled 4f shell has several states in r²SCAN, and a calculation can end in one that is up to 0.1 eV per atom above the lowest. r²SCAN puts the magnetic metals Cr, Fe and Co too low in energy beside many of their compounds, so one that has been made can seem unstable, most of all where that element is among its competing phases.", "r²SCAN can give a metal moments that are too large, or that the real one lacks, and can choose the wrong order."], "caution": "Some of these results are doubtful; see the notes after them.", "values": {"sites": {"Ce": {"Vzz_1e21_V_per_m2": null}, "Cr": {"Vzz_1e21_V_per_m2": -3.09, "asymmetry": 0.73, "isotope": "53Cr", "quadrupole_coupling_size_MHz": 11.2, "highest_NQR_line_MHz": 6.08}, "Al1": {"Vzz_1e21_V_per_m2": 1.95, "asymmetry": 0.36, "Vzz_axis": "along c", "isotope": "27Al", "quadrupole_coupling_size_MHz": 6.92, "highest_NQR_line_MHz": 2.03}, "Al2": {"Vzz_1e21_V_per_m2": 2.63, "asymmetry": 0.62, "Vzz_axis": "at right angles to c", "isotope": "27Al", "quadrupole_coupling_size_MHz": 9.34, "highest_NQR_line_MHz": 2.63}}}, "structure": {"cell": {"a": 9.099, "c": 5.206}, "sites": [["Ce", "2a", 0, 0, 0], ["Cr", "8f", 0.25, 0.25, 0.25], ["Al", "8i", 0.3508, 0, 0], ["Al", "8j", 0.2739, 0.5, 0]], "relaxed_in": "r²SCAN", "starting_structure": "a calculated one from the Materials Project"}, "ground_state": {"method": "r²SCAN", "program": "dft", "energy_above_hull_meV_per_atom": 5, "magnetic_order": "antiferromagnetic"}, "notes_on_the_results": {"notes": ["In 10²¹ V/m², Vzz comes out as +8.42 (asymmetry 0.00) at Ce. That isn't given as a value, since the f shell may be partly filled, and this calculation can't be relied on for which of its orbitals are filled.", "By Löwdin's projections, Al1's p orbital along the axis of Vzz holds 0.65 electrons, and the two across it 0.80 each on average; Al2's p orbital along the axis of Vzz holds 0.66 electrons, and the two across it 0.82 each on average. These counts move charge from anions to cations, so they compare only between sites with like neighbours, and to about 0.03 electron. In our tests an imbalance of under 0.2 electron followed the gradient poorly.", "At Cr, a coarser mesh of k-points may change the gradient by up to a quarter, or by 0.04 × 10²¹ V/m² where it is small.", "The remaining notes are on the crystal's structure and ground state.", "In its magnetic order, a distortion shifts atoms by up to 0.03 Å, which is averaged out in the structure that is given."]}, "run_times": {"this_property": ["r²SCAN single point with electric field gradients, 2 runs (26 atoms, spin-polarised): 78 s (128 k-points) and 86 s (250 k-points) on 16 vCPUs (AMD EPYC).", "r²SCAN single point (26 atoms, 250 k-points, spin-polarised): 1.7 min on 16 vCPUs (AMD EPYC).", "Together these used 71 vCPU-minutes."]}}